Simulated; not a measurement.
{"series": "decomposition of an adsorbed fragment, as the crystal changes (reaction: BH* → B* + H*; face: (001)-2×1; cover of the other sites: none; strain: that of growth on Si; bridging the two atoms of one dimer (Si and Si))", "what_changes": "the crystal", "about": "These values are gathered from the members' own records, and the series may have further members that aren't given here. A pair of members is compared in the methods that have both. The methods disagree on it if two put it in opposite orders, each by more than any stated margin, and it's otherwise too close to tell if one is within that margin. Signs are counted likewise. A percentage is null where the mean size is within the margin. Agreement between methods doesn't show that they're right.", "quantities": [{"quantity": "the barrier from the lowest earlier minimum on the surface to the saddle, in eV", "methods_and_checks": ["Plane-wave PAW DFT on slabs in the DFT code, with no zero-point terms. A learned potential proposed the structures, r²SCAN+rVV10 converged them, and any other method is a single point on those. This sort of step missed our check against measurements. Against a barrier that we estimated from the measured lifetime of SiH₃ on Si(001) and an assumed prefactor, with zero-point terms added and the lowest of our mechanisms, r²SCAN+rVV10 was 0.34 eV too low (36% of its size). On the same structures the error was 0.34 eV (37%) in HSE06-D3(BJ), 0.53 eV (56%) in rev-vdW-DF2, 0.40 eV (43%) in RPBE. RPBE has no dispersion term, so can put a state that dispersion binds, as it does a large adsorbed molecule, far too high. The methods' agreement is therefore also counted without it."], "members": [{"member": "Si", "note": "Its own record lists a doubt.", "r²SCAN+rVV10": 1.71, "HSE06-D3(BJ)": 1.84, "rev-vdW-DF2": 1.63, "RPBE": 1.68}, {"member": "Si₀.₅Ge₀.₅", "note": "Its own record lists a doubt. ", "r²SCAN+rVV10": 1.6, "HSE06-D3(BJ)": 1.75, "rev-vdW-DF2": 1.44, "RPBE": 1.49}], "agreement": {"margin": 0.03, "all methods but RPBE": {"on_each_member's_sign": {"agree": 2, "disagree": 0}, "on_each_pair's_order": {"agree": 1, "disagree": 0}}, "all methods": {"on_each_member's_sign": {"agree": 2, "disagree": 0}, "on_each_pair's_order": {"agree": 1, "disagree": 0}}, "HSE06-D3(BJ) against r²SCAN+rVV10": {"on_each_member's_sign": {"agree": 2, "disagree": 0}, "on_each_pair's_order": {"agree": 1, "disagree": 0}, "mean_difference": 0.14, "mean_absolute_difference_as_percent_of_the_mean_size": 8.5, "mean_absolute_difference_in_changes_between_members_as_percent_of_their_mean_size": 18.2}, "rev-vdW-DF2 against r²SCAN+rVV10": {"on_each_member's_sign": {"agree": 2, "disagree": 0}, "on_each_pair's_order": {"agree": 1, "disagree": 0}, "mean_difference": -0.12, "mean_absolute_difference_as_percent_of_the_mean_size": 7.3, "mean_absolute_difference_in_changes_between_members_as_percent_of_their_mean_size": 72.7}, "RPBE against r²SCAN+rVV10": {"on_each_member's_sign": {"agree": 2, "disagree": 0}, "on_each_pair's_order": {"agree": 1, "disagree": 0}, "mean_difference": -0.07, "mean_absolute_difference_as_percent_of_the_mean_size": 4.2, "mean_absolute_difference_in_changes_between_members_as_percent_of_their_mean_size": 72.7}}}, {"quantity": "the largest rise on the whole way from the reactants to the products, any desorption included, in eV", "methods_and_checks": ["Plane-wave PAW DFT on slabs in the DFT code, with no zero-point terms. A learned potential proposed the structures, r²SCAN+rVV10 converged them, and any other method is a single point on those. This sort of step missed our check against measurements. Against a barrier that we estimated from the measured lifetime of SiH₃ on Si(001) and an assumed prefactor, with zero-point terms added and the lowest of our mechanisms, r²SCAN+rVV10 was 0.34 eV too low (36% of its size). On the same structures the error was 0.34 eV (37%) in HSE06-D3(BJ), 0.53 eV (56%) in rev-vdW-DF2, 0.40 eV (43%) in RPBE. RPBE has no dispersion term, so can put a state that dispersion binds, as it does a large adsorbed molecule, far too high. The methods' agreement is therefore also counted without it."], "members": [{"member": "Si", "note": "Its own record lists a doubt.", "r²SCAN+rVV10": 1.71, "HSE06-D3(BJ)": 1.84, "rev-vdW-DF2": 1.63, "RPBE": 1.68}, {"member": "Si₀.₅Ge₀.₅", "note": "Its own record lists a doubt. ", "r²SCAN+rVV10": 1.6, "HSE06-D3(BJ)": 1.75, "rev-vdW-DF2": 1.44, "RPBE": 1.49}], "agreement": {"margin": 0.03, "all methods but RPBE": {"on_each_member's_sign": {"agree": 2, "disagree": 0}, "on_each_pair's_order": {"agree": 1, "disagree": 0}}, "all methods": {"on_each_member's_sign": {"agree": 2, "disagree": 0}, "on_each_pair's_order": {"agree": 1, "disagree": 0}}, "HSE06-D3(BJ) against r²SCAN+rVV10": {"on_each_member's_sign": {"agree": 2, "disagree": 0}, "on_each_pair's_order": {"agree": 1, "disagree": 0}, "mean_difference": 0.14, "mean_absolute_difference_as_percent_of_the_mean_size": 8.5, "mean_absolute_difference_in_changes_between_members_as_percent_of_their_mean_size": 18.2}, "rev-vdW-DF2 against r²SCAN+rVV10": {"on_each_member's_sign": {"agree": 2, "disagree": 0}, "on_each_pair's_order": {"agree": 1, "disagree": 0}, "mean_difference": -0.12, "mean_absolute_difference_as_percent_of_the_mean_size": 7.3, "mean_absolute_difference_in_changes_between_members_as_percent_of_their_mean_size": 72.7}, "RPBE against r²SCAN+rVV10": {"on_each_member's_sign": {"agree": 2, "disagree": 0}, "on_each_pair's_order": {"agree": 1, "disagree": 0}, "mean_difference": -0.07, "mean_absolute_difference_as_percent_of_the_mean_size": 4.2, "mean_absolute_difference_in_changes_between_members_as_percent_of_their_mean_size": 72.7}}}, {"quantity": "the reaction energy, in eV", "methods_and_checks": ["Plane-wave PAW DFT on slabs in the DFT code, with no zero-point terms. A learned potential proposed the structures, r²SCAN+rVV10 converged them, and any other method is a single point on those. This sort of step missed our check against measurements. Against a barrier that we estimated from the measured lifetime of SiH₃ on Si(001) and an assumed prefactor, with zero-point terms added and the lowest of our mechanisms, r²SCAN+rVV10 was 0.34 eV too low (36% of its size). On the same structures the error was 0.34 eV (37%) in HSE06-D3(BJ), 0.53 eV (56%) in rev-vdW-DF2, 0.40 eV (43%) in RPBE. RPBE has no dispersion term, so can put a state that dispersion binds, as it does a large adsorbed molecule, far too high. The methods' agreement is therefore also counted without it."], "members": [{"member": "Si", "note": "Its own record lists a doubt.", "r²SCAN+rVV10": 0.07, "HSE06-D3(BJ)": 0.02, "rev-vdW-DF2": 0.18, "RPBE": 0.26}, {"member": "Si₀.₅Ge₀.₅", "note": "Its own record lists a doubt.", "r²SCAN+rVV10": 0.6, "HSE06-D3(BJ)": 0.68, "rev-vdW-DF2": 0.57, "RPBE": 0.61}], "agreement": {"margin": 0.03, "all methods but RPBE": {"on_each_member's_sign": {"agree": 1, "disagree": 0, "too_close_to_tell": 1}, "on_each_pair's_order": {"agree": 1, "disagree": 0}}, "all methods": {"on_each_member's_sign": {"agree": 1, "disagree": 0, "too_close_to_tell": 1}, "on_each_pair's_order": {"agree": 1, "disagree": 0}}, "HSE06-D3(BJ) against r²SCAN+rVV10": {"on_each_member's_sign": {"agree": 1, "disagree": 0, "too_close_to_tell": 1}, "on_each_pair's_order": {"agree": 1, "disagree": 0}, "mean_difference": 0.015, "mean_absolute_difference_as_percent_of_the_mean_size": 19.4, "mean_absolute_difference_in_changes_between_members_as_percent_of_their_mean_size": 24.5}, "rev-vdW-DF2 against r²SCAN+rVV10": {"on_each_member's_sign": {"agree": 2, "disagree": 0}, "on_each_pair's_order": {"agree": 1, "disagree": 0}, "mean_difference": 0.04, "mean_absolute_difference_as_percent_of_the_mean_size": 20.9, "mean_absolute_difference_in_changes_between_members_as_percent_of_their_mean_size": 26.4}, "RPBE against r²SCAN+rVV10": {"on_each_member's_sign": {"agree": 2, "disagree": 0}, "on_each_pair's_order": {"agree": 1, "disagree": 0}, "mean_difference": 0.1, "mean_absolute_difference_as_percent_of_the_mean_size": 29.9, "mean_absolute_difference_in_changes_between_members_as_percent_of_their_mean_size": 34.0}}}]}